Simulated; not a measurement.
{"formula": "Hg3(PO4)Cl", "space_group": "P2_13", "property": "Bader charges", "method": {"name": "r²SCAN, with Bader's analysis of the density", "program": "our DFT code", "known_error": "In our tests on over 100 crystals, our DFT code's and VASP's mean charges of an element differed by 0.01 e in the median, and by about 0.3 e at most, in perchlorates, where our DFT code's match a calculation with all the electrons."}, "notes": ["Sites are numbered by element in the order of the structure's list, and are given only where an element's atoms differ by 0.05 e or more.", "A Bader charge is not an oxidation state: in a salt it's usually smaller, and in an alloy it also counts how the atoms share the space.", "Our own script averages the atoms' charges, and gives any maximum of the density on a bond between two like atoms of a non-metal or metalloid to those atoms.", "The values leave out spin–orbit coupling.", "The remaining notes are on the crystal's structure and ground state.", "The gap in r²SCAN is typically 20 to 30% too narrow, by our tests."], "structure": {"cell": {"a": 8.348}, "sites": [["Hg", "12b", 0.0506, 0.3966, 0.3524], ["P", "4a", 0.4804, 0.4804, 0.4804], ["O", "4a", 0.375, 0.375, 0.375], ["O", "12b", 0.0942, 0.1212, 0.4107], ["Cl", "4a", 0.734, 0.734, 0.734]], "relaxed_in": "r²SCAN", "starting_structure": "a measured one from the Crystallography Open Database"}, "values": {"mean_charges_e": {"Hg": 0.83, "P": 3.84, "O": -1.44, "Cl": -0.57}, "charges_of_unlike_sites_e": {"O1": -1.49, "O2": -1.42}, "mean_basin_volumes_Å3": {"Hg": 20.4, "P": 2.9, "O": 14.0, "Cl": 25.1}}, "ground_state": {"method": "r²SCAN", "program": "our DFT code", "energy_above_hull_meV_per_atom": 6, "magnetic_order": "none"}, "run_times": {"this_property": ["Our DFT code, r²SCAN single point with Bader charges (36 atoms, 5×5×5 k-mesh): 29 s on 16 vCPUs (AMD EPYC)."]}}